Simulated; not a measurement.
{"formula": "Ba6Te5", "space_group": "C2/m", "property": "vacancy", "of": {"defect": "Te vacancy", "site": ["Te", "4h", 0, 0.1669, 0.5], "charge": 0}, "method": {"name": "r²SCAN+rVV10 supercell, relaxed in a fixed cell", "program": "dft", "known_error": "In 25 pure metals the vacancy's energy was 0.3 eV from the measured one on average and up to 1.1 eV off; no alloy or metallic compound was checked, and of magnetic compounds only two oxides, whose O vacancies were 0.3 and 0.9 eV too high."}, "notes": ["It is in a ferromagnetic supercell of 55 atoms that repeats every 13.9 Å.", "In the compound the chemical potential of Te is at most its element's, and wherever it is lower, the vacancy costs less by as much.", "An element's sites are numbered in the order in which the structure lists them.", "The values leave out spin–orbit coupling."], "caution": "The crystal's structure or ground state is in some doubt; see the notes after the results.", "structure": {"cell": {"a": 8.535, "b": 14.782, "c": 8.534, "beta": 109.45}, "sites": [["Ba", "4i", 0.2459, 0, 0.7529], ["Ba", "8j", 0.2462, 0.1692, 0.247], ["Te", "2a", 0, 0, 0], ["Te", "4g", 0, 0.3342, 0], ["Te", "4h", 0, 0.1669, 0.5]], "relaxed_in": "r²SCAN+rVV10", "starting_structure": "a calculated one from the Alexandria database"}, "values": {"formation_energy_with_its_atom_put_in_its_element_eV": 4.39, "the_same_with_no_atom_moved_eV": 4.51, "element_as": "trigonal Te (space group P3_121)", "change_of_net_moment_muB": -1.5}, "ground_state": {"method": "r²SCAN+rVV10", "program": "dft", "energy_above_hull_meV_per_atom": 42, "magnetic_order": "ferromagnetic", "kind_of_order_is_decided_in_this_method": false}, "notes_on_the_results": {"notes": ["Of the sites that DFT relaxed, the cheapest is Te3.", "Relaxing moves the nearest atoms: 6 Ba by 0.01 Å inwards on average.", "A learned potential (PET-OMat) gave DFT its first guesses, and found no other low minimum by pushing the atoms around this vacancy. Also relaxed: Te1, 0.12 eV higher (its largest move is Ba's 0.13 Å); Te2, 0.13 eV higher (its largest move is Ba's 0.09 Å).", "The remaining notes are on the crystal's structure and ground state.", "The magnetic order is undecided, since no order with opposed spins was tried. DFT often gives a metal weak moments that the real one lacks, so this one's may not be real."]}, "run_times": {"this_property": ["The learned potential PET-OMat, relaxations of a supercell with a vacancy (54 atoms, 3 defect positions): 27 s on 16 vCPUs (Intel Xeon).", "r²SCAN+rVV10 relaxation in a fixed cell, 4 runs (9 k-points, spin-polarised): from 90 s to 4.7 min (both of those: 54 atoms, 4 steps) on 16 vCPUs, summing to 10 min.", "r²SCAN+rVV10 single point, 8 runs (spin-polarised): from 14 s (11 atoms, 45 k-points) to 20 min (54 atoms, 72 k-points) on 16 vCPUs, summing to 44 min.", "Together these used 15 vCPU-hours.", "Its runs, timed or not, include those on the perfect crystal, but not any shared ones behind its element's energy."]}}